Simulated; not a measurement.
{"formula": "NiAl2", "space_group": "I4/mcm", "property": "electric field gradients and quadrupole couplings", "method": {"name": "r²SCAN", "program": "our DFT code", "known_error": "In our tests on 74 crystals, 83 quadrupole couplings of various elements lay typically 10% from the measured ones, and within 25% four times in five, though small ones can be far off."}, "notes": ["The gradients are for atoms at rest. Vzz is the tensor's principal value of largest size. A coupling is the size of eQVzz/h, for the isotope's tabulated quadrupole moment Q (Stone, IAEA, INDC(NDS)-0833, 2021).", "The gradient at Ni is less sure than the known error says. In our repeats of gradients over 0.3 × 10²¹ V/m² that passed our other checks, our DFT code's and VASP's sizes differed by over a quarter at 17 of 48 sites of Ni and 12 of 44 of Ir, against 4% of all others."], "caution": "Some of these results are doubtful; see the notes after them.", "values": {"sites": {"Ni": {"Vzz_1e21_V_per_m2": -3.01, "asymmetry": 0.0, "isotope": "61Ni", "quadrupole_coupling_size_MHz": 11.8, "highest_NQR_line_MHz": 5.9}, "Al": {"Vzz_1e21_V_per_m2": -2.58, "asymmetry": 0.69, "Vzz_axis": "at right angles to c", "isotope": "27Al", "quadrupole_coupling_size_MHz": 9.14, "highest_NQR_line_MHz": 2.55}}}, "structure": {"cell": {"a": 5.802, "c": 4.843}, "sites": [["Ni", "4a", 0, 0, 0.25], ["Al", "8h", 0.1711, 0.6711, 0]], "relaxed_in": "r²SCAN", "starting_structure": "a calculated one from the Alexandria database"}, "ground_state": {"method": "r²SCAN", "program": "our DFT code", "energy_above_hull_meV_per_atom": 70, "magnetic_order": "none"}, "notes_on_the_results": {"notes": ["By Löwdin's projections, Al's p orbital along the axis of Vzz holds 0.85 electrons, and the two across it 0.69 each on average. These counts move charge from anions to cations, so they compare only between sites with like neighbours, and to about 0.03 electron. In our tests an imbalance of under 0.2 electron followed the gradient poorly.", "At Ni, a coarser mesh of k-points may change the gradient by up to a quarter, or by 0.04 × 10²¹ V/m² where it is small.", "The remaining notes are on the crystal's structure and ground state.", "The crystal's relaxation began in space group C2/c with 6 atoms in the primitive cell, and ended within 0.03 Å of the higher symmetry of space group I4/mcm.", "Another structure of this formula, one from Alexandria in space group I4/mmm, lies 10 meV per atom below the crystal."]}, "run_times": {"this_property": ["Our DFT code, r²SCAN single point with electric field gradients (6 atoms, 17×17×17 k-mesh): 16 s on 16 vCPUs (Intel Xeon).", "Our DFT code, r²SCAN single point with electric field gradients (6 atoms, 2,304 k-points): 24 s on 4 vCPUs (Intel Xeon).", "Our DFT code, r²SCAN single point (6 atoms, 1,008 k-points): 16 s on 4 vCPUs (Intel Xeon).", "Together these used 6.9 vCPU-minutes."]}}